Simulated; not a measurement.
{"formula": "Sr2SnIrO6", "space_group": "P2_1/c", "property": "infrared spectrum", "method": {"name": "r²SCAN, from the harmonic vibrations at Γ and the Born charges, with those charges from Berry phases, and with the electronic permittivity in HSE06", "program": "dft", "known_error": "In our tests of r²SCAN on 200 measured infrared and Raman lines of 41 crystals, half of the frequencies were within 1.6% and nine in ten within 7%, soft ones worst, but no intensity was compared with a measurement; none of those tests was on a magnet."}, "notes": ["In our tests HSE06's electronic permittivity was 5% below the measured one in MnO, and 7 to 25% below PBEsol+U's in four oxides.", "By symmetry, the optical modes are 12Ag + 12Bg, seen in Raman spectra alone; and 17Au + 16Bu, seen in infrared spectra alone.", "Only a few kinds of bond are examined in naming a mode's motion, so it may also stretch others.", "The lines are at their harmonic, transverse frequencies. Stability away from Γ wasn't calculated. Intensities are areas, averaged over directions and for a mole of the formula as it's written. A relative one has the largest as 100, and is null where symmetry forbids the line. Brackets give the direction of the field that is absorbed. Only the main shares of the kinetic energy are given.", "The remaining notes are on the crystal's structure and ground state.", "The ground state's band edges weren't searched for again with spin–orbit coupling, so its gap with that may be too wide. The ground state's two gaps alone don't show whether spin–orbit coupling has inverted the bands.", "With spin–orbit coupling a gap in r²SCAN is usually too narrow, unless the bands are inverted, so it needn't be nearer the real one than the gap without.", "The magnetic orders were compared without spin–orbit coupling, which is strong on Ir, and can change which is lowest.", "r²SCAN can choose the wrong magnetic order, or give one to a crystal that really has none."], "caution": "Some of these results are doubtful; see the notes after them.", "structure": {"cell": {"a": 5.648, "b": 5.691, "c": 9.754, "beta": 125.1}, "sites": [["Sr", "4e", 0.2568, 0.0312, 0.7506], ["Sn", "2a", 0, 0, 0], ["Ir", "2d", 0.5, 0, 0.5], ["O", "4e", 0.1877, 0.016, 0.2542], ["O", "4e", 0.2493, 0.7089, 0.033], ["O", "4e", 0.3231, 0.2111, 0.036]], "relaxed_in": "r²SCAN", "starting_structure": "a calculated one from the Alexandria database"}, "values": {"infrared_active_lines": 33, "strongest_line_cm-1": 601, "its_intensity_km_per_mol": 1754, "total_intensity_km_per_mol": 8854, "highest_polar_longitudinal_frequency_cm-1": 739, "lines": [{"frequency_cm-1": 99, "symmetry": "Au (∥ b)", "relative_intensity": 0, "raman_active": false, "kinetic_energy": "Sr 53%, Ir 24%"}, {"frequency_cm-1": 103, "symmetry": "Ag", "relative_intensity": null, "raman_active": true, "kinetic_energy": "Sr 92%"}, {"frequency_cm-1": 111, "symmetry": "Bu (⊥ b)", "relative_intensity": 1, "raman_active": false, "kinetic_energy": "Sr 38%, Sn 37%, Ir 16%"}, {"frequency_cm-1": 114, "symmetry": "Bg", "relative_intensity": null, "raman_active": true, "kinetic_energy": "Sr 94%"}, {"frequency_cm-1": 116, "symmetry": "Au (∥ b)", "relative_intensity": 2, "raman_active": false, "kinetic_energy": "Sr 75%, Sn 16%"}, {"frequency_cm-1": 117, "symmetry": "Bu (⊥ b)", "relative_intensity": 0, "raman_active": false, "kinetic_energy": "Ir 46%, Sr 41%"}, {"frequency_cm-1": 126, "symmetry": "Au (∥ b)", "relative_intensity": 2, "raman_active": false, "kinetic_energy": "Sr 43%, Ir 38%"}, {"frequency_cm-1": 126, "symmetry": "Ag", "relative_intensity": null, "raman_active": true, "kinetic_energy": "O 60%, Sr 40%"}, {"frequency_cm-1": 141, "symmetry": "Au (∥ b)", "relative_intensity": 0, "raman_active": false, "kinetic_energy": "Ir 64%, Sn 24%"}, {"frequency_cm-1": 143, "symmetry": "Bg", "relative_intensity": null, "raman_active": true, "kinetic_energy": "O 69%, Sr 31%"}, {"frequency_cm-1": 146, "symmetry": "Bu (⊥ b)", "relative_intensity": 8, "raman_active": false, "kinetic_energy": "Sr 66%, Ir 21%"}, {"frequency_cm-1": 147, "symmetry": "Bg", "relative_intensity": null, "raman_active": true, "kinetic_energy": "O 56%, Sr 44%"}, {"frequency_cm-1": 148, "symmetry": "Ag", "relative_intensity": null, "raman_active": true, "kinetic_energy": "Sr 96%"}, {"frequency_cm-1": 152, "symmetry": "Au (∥ b)", "relative_intensity": 6, "raman_active": false, "kinetic_energy": "Sr 61%, Ir 24%"}, {"frequency_cm-1": 153, "symmetry": "Bu (⊥ b)", "relative_intensity": 6, "raman_active": false, "kinetic_energy": "Sr 62%, Ir 23%"}, {"frequency_cm-1": 156, "symmetry": "Bg", "relative_intensity": null, "raman_active": true, "kinetic_energy": "Sr 84%, O 16%"}, {"frequency_cm-1": 167, "symmetry": "Bg", "relative_intensity": null, "raman_active": true, "kinetic_energy": "O 65%, Sr 35%"}, {"frequency_cm-1": 177, "symmetry": "Ag", "relative_intensity": null, "raman_active": true, "kinetic_energy": "Sr 61%, O 39%"}, {"frequency_cm-1": 204, "symmetry": "Au (∥ b)", "relative_intensity": 2, "raman_active": false, "kinetic_energy": "Sn 58%, O 24%, Ir 18%"}, {"frequency_cm-1": 226, "symmetry": "Ag", "relative_intensity": null, "raman_active": true, "kinetic_energy": "O 100%"}, {"frequency_cm-1": 231, "symmetry": "Bu (⊥ b)", "relative_intensity": 7, "raman_active": false, "kinetic_energy": "Sn 40%, O 24%, Sr 18%"}, {"frequency_cm-1": 238, "symmetry": "Au (∥ b)", "relative_intensity": 0, "raman_active": false, "kinetic_energy": "O 74%, Sn 20%"}, {"frequency_cm-1": 241, "symmetry": "Bu (⊥ b)", "relative_intensity": 25, "raman_active": false, "kinetic_energy": "Sn 53%, O 35%"}, {"frequency_cm-1": 241, "symmetry": "Au (∥ b)", "relative_intensity": 12, "raman_active": false, "kinetic_energy": "Sn 55%, O 28%, Ir 17%"}, {"frequency_cm-1": 247, "symmetry": "Bu (⊥ b)", "relative_intensity": 10, "raman_active": false, "kinetic_energy": "Sn 55%, O 22%, Ir 20%"}, {"frequency_cm-1": 248, "symmetry": "Ag", "relative_intensity": null, "raman_active": true, "kinetic_energy": "O 97%"}, {"frequency_cm-1": 252, "symmetry": "Bu (⊥ b)", "relative_intensity": 2, "raman_active": false, "kinetic_energy": "O 57%, Ir 22%, Sn 20%"}, {"frequency_cm-1": 255, "symmetry": "Au (∥ b)", "relative_intensity": 0, "raman_active": false, "kinetic_energy": "Sn 35%, Ir 22%, Sr 22%"}, {"frequency_cm-1": 266, "symmetry": "Bu (⊥ b)", "relative_intensity": 23, "raman_active": false, "kinetic_energy": "O 83%"}, {"frequency_cm-1": 268, "symmetry": "Au (∥ b)", "relative_intensity": 3, "raman_active": false, "kinetic_energy": "O 82%"}, {"frequency_cm-1": 282, "symmetry": "Ag", "relative_intensity": null, "raman_active": true, "kinetic_energy": "O 94%"}, {"frequency_cm-1": 292, "symmetry": "Bg", "relative_intensity": null, "raman_active": true, "kinetic_energy": "O 98%"}, {"frequency_cm-1": 306, "symmetry": "Au (∥ b)", "relative_intensity": 32, "raman_active": false, "kinetic_energy": "O 79%, Ir 16%"}, {"frequency_cm-1": 320, "symmetry": "Bg", "relative_intensity": null, "raman_active": true, "kinetic_energy": "O 92%"}, {"frequency_cm-1": 321, "symmetry": "Bu (⊥ b)", "relative_intensity": 1, "raman_active": false, "kinetic_energy": "O 65%, Ir 16%, Sn 16%"}, {"frequency_cm-1": 365, "symmetry": "Bu (⊥ b)", "relative_intensity": 41, "raman_active": false, "kinetic_energy": "O 87%"}, {"frequency_cm-1": 367, "symmetry": "Bg", "relative_intensity": null, "raman_active": true, "kinetic_energy": "O 99%"}, {"frequency_cm-1": 369, "symmetry": "Au (∥ b)", "relative_intensity": 0, "raman_active": false, "kinetic_energy": "O 88%"}, {"frequency_cm-1": 372, "symmetry": "Bu (⊥ b)", "relative_intensity": 30, "raman_active": false, "kinetic_energy": "O 84%"}, {"frequency_cm-1": 378, "symmetry": "Ag", "relative_intensity": null, "raman_active": true, "kinetic_energy": "O 100%"}, {"frequency_cm-1": 383, "symmetry": "Au (∥ b)", "relative_intensity": 0, "raman_active": false, "kinetic_energy": "O 86%"}, {"frequency_cm-1": 387, "symmetry": "Bu (⊥ b)", "relative_intensity": 12, "raman_active": false, "kinetic_energy": "O 95%"}, {"frequency_cm-1": 391, "symmetry": "Ag", "relative_intensity": null, "raman_active": true, "kinetic_energy": "O 100%"}, {"frequency_cm-1": 406, "symmetry": "Bg", "relative_intensity": null, "raman_active": true, "kinetic_energy": "O 99%"}, {"frequency_cm-1": 423, "symmetry": "Au (∥ b)", "relative_intensity": 6, "raman_active": false, "kinetic_energy": "O 85%"}, {"frequency_cm-1": 571, "symmetry": "Ag", "relative_intensity": null, "raman_active": true, "kinetic_energy": "O 100%", "motion": "stretches Ir–O and Sn–O"}, {"frequency_cm-1": 574, "symmetry": "Bu (⊥ b)", "relative_intensity": 28, "raman_active": false, "kinetic_energy": "O 95%", "motion": "stretches Ir–O and Sn–O"}, {"frequency_cm-1": 576, "symmetry": "Au (∥ b)", "relative_intensity": 58, "raman_active": false, "kinetic_energy": "O 95%", "motion": "stretches Ir–O and Sn–O"}, {"frequency_cm-1": 579, "symmetry": "Ag", "relative_intensity": null, "raman_active": true, "kinetic_energy": "O 100%", "motion": "stretches Ir–O and Sn–O"}, {"frequency_cm-1": 593, "symmetry": "Au (∥ b)", "relative_intensity": 0, "raman_active": false, "kinetic_energy": "O 95%", "motion": "stretches Ir–O and Sn–O"}, {"frequency_cm-1": 596, "symmetry": "Bg", "relative_intensity": null, "raman_active": true, "kinetic_energy": "O 100%", "motion": "stretches Ir–O and Sn–O"}, {"frequency_cm-1": 601, "symmetry": "Bu (⊥ b)", "relative_intensity": 100, "raman_active": false, "kinetic_energy": "O 95%", "motion": "stretches Ir–O and Sn–O"}, {"frequency_cm-1": 608, "symmetry": "Au (∥ b)", "relative_intensity": 28, "raman_active": false, "kinetic_energy": "O 94%", "motion": "stretches Ir–O and Sn–O"}, {"frequency_cm-1": 610, "symmetry": "Bg", "relative_intensity": null, "raman_active": true, "kinetic_energy": "O 100%", "motion": "stretches Ir–O and Sn–O"}, {"frequency_cm-1": 610, "symmetry": "Bu (⊥ b)", "relative_intensity": 57, "raman_active": false, "kinetic_energy": "O 94%", "motion": "stretches Ir–O and Sn–O"}, {"frequency_cm-1": 709, "symmetry": "Bg", "relative_intensity": null, "raman_active": true, "kinetic_energy": "O 100%", "motion": "stretches Ir–O and Sn–O"}, {"frequency_cm-1": 738, "symmetry": "Ag", "relative_intensity": null, "raman_active": true, "kinetic_energy": "O 100%", "motion": "stretches Ir–O and Sn–O"}]}, "ground_state": {"method": "r²SCAN", "program": "dft", "energy_above_hull_meV_per_atom": 56, "magnetic_order": "antiferromagnetic"}, "notes_on_the_results": {"notes": ["The Born charges, as means over directions and each element's atoms, are 2.53 for Sr, 5.31 for Sn, 3.71 for Ir and −2.35 for O. A line's dipole needn't follow from the mean Born charges, since their principal values run from 1.74 to 5.05 for Ir and from −4.22 to −1.32 for O.", "Spin–orbit coupling may invert the bands, and these values, which leave it out, could then be far off.", "The remaining notes are on the crystal's structure and ground state.", "Without a U, the gap in r²SCAN of a compound with moments on an open d shell can be several times too narrow."]}, "run_times": {"this_property": ["r²SCAN finite-difference Γ-point phonons with their ground state (40 atoms, 80 k-points, spin-polarised): 25 min on 16 vCPUs (AMD EPYC).", "r²SCAN single point with Berry-phase polarisation, 31 runs (40 atoms, 112 k-points, spin-polarised): 25 s to 2.5 min each on 16 vCPUs (AMD EPYC), summing to 45 min.", "HSE06 single point (40 atoms, 16 k-points, spin-polarised): 1.8 min on 16 vCPUs (AMD EPYC).", "HSE06 DFPT permittivity and Born charges with their ground state (40 atoms, 16 k-points, further k-points of its own for the field's response, spin-polarised): 14 min on 32 vCPUs (AMD EPYC).", "Together these used 27 vCPU-hours."]}}